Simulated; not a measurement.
{"formula": "Ba6Y2Ti4O17", "space_group": "P6_3/mmc", "property": "surface energy and band edges", "of": {"face": "(1 0 -1 1)", "terminations": ["Ba, with BaO at 0.10 Å beneath it as cut", "BaO, with 2 O at 0.36 Å beneath it as cut"]}, "method": {"name": "r²SCAN on a slab", "program": "dft", "known_error": "We haven't tested such a face's values against measurement."}, "notes": ["The surface stress is rough: in our test on one face of a metal, it went from 0.8 to 1.9 N/m with the mesh and the thickness.", "The cut parts a slightly buckled plane of atoms, and a face that ends in the whole plane can have very different values.", "The slab's two sides differ, so its energy and stress are their means, and any pair of numbers is in the order of the terminations.", "The slab is bare and stoichiometric. A learned potential (PET-OMat) chose its cut and starting positions, from which r²SCAN relaxed it, with its middle held. A reconstruction may have been missed.", "The remaining notes are on the crystal's structure and ground state.", "In a wide-gap oxide of Ti, V, Nb, Ta, Mo or W, the gap in r²SCAN is typically 0 to 15% below the measured edge of absorption, by our tests."], "caution": "Some of these results are doubtful; see the notes after them.", "structure": {"cell": {"a": 5.934, "c": 29.719}, "sites": [["Ba", "2a", 0, 0, 0], ["Ba", "2b", 0, 0, 0.25], ["Ba", "4f", "1/3", "2/3", 0.0897], ["Ba", "4f", "1/3", "2/3", 0.6843], ["Y", "4e", 0, 0, 0.1268], ["Ti", "4f", "1/3", "2/3", 0.2039], ["Ti", "4f", "1/3", "2/3", 0.5543], ["O", "4f", "1/3", "2/3", 0.005], ["O", "6h", 0.4819, 0.9638, 0.25], ["O", "12k", 0.1681, 0.3362, 0.5772], ["O", "12k", 0.1757, 0.3514, 0.1698]], "relaxed_in": "r²SCAN", "starting_structure": "a measured one from the Crystallography Open Database", "slab": {"atoms": 232, "thickness_A": 20.3, "surface_cell": {"a": 5.93, "b": 30.31, "gamma": 84.4}}}, "values": {"mean_surface_energy_J_per_m2": 1.45, "ionisation_energy_eV": null, "electron_affinity_eV": null, "mean_tensile_surface_stress_averaged_over_directions_N_per_m": 0.5, "outer_atoms_move_out_from_slab_middle_A": [{"Ba": -0.32}, {"O": -0.08, "Ba": -0.28}]}, "ground_state": {"method": "r²SCAN", "program": "dft", "energy_above_hull_meV_per_atom": 0, "magnetic_order": "none"}, "notes_on_the_results": {"notes": ["Once relaxed, the slab seems to have an electric field inside, which tilts its levels from one face to the other. So its levels are unreliable, and aren't given as values.", "The slab has next to no gap, because its faces have states of their own or charge passes between them. Moments or a larger reconstruction could open a gap and lower the energy.", "The cut breaks 17.3 Ba–O (2.72 to 3.00 Å), 4.5 Y–O (2.21 to 2.27 Å) and 1.1 Ti–O (1.83 Å) bonds per nm², besides 5.0 Ba–O (3.43 to 3.61 Å) contacts, for the two new faces together.", "Another cut of this face, which the learned potential puts about as low or lower, wasn't calculated to the end or failed a check."]}, "run_times": {"this_property": ["The learned potential PET-OMat, first guess at the structure, which DFT may not use (58 atoms): 12 s on 4 vCPUs (AMD EPYC).", "The learned potential PET-OMat, screening and relaxations of candidate slabs, 6 runs: from 8 s (at most 128 atoms) to 9.3 min (at most 200 atoms, 4 faces) on 16 vCPUs, summing to 32 min.", "r²SCAN single point, 17 runs: from 24 s (116 atoms, 8 k-points) to 27 min (174 atoms, 20 k-points, cell with vacuum) on 16 vCPUs (Intel Xeon), summing to 1.7 h.", "r²SCAN single point, 5 runs (cell with vacuum): from 20 min to 42 min (both of those: 232 atoms, 20 k-points) on 32 vCPUs (Intel Xeon), summing to 2.4 h.", "r²SCAN single point, 2 runs (58 atoms, 20 k-points): 71 to 85 s each on 4 vCPUs (Intel Xeon).", "r²SCAN relaxation in a fixed cell, 6 runs (cell with vacuum): from 1.7 min (116 atoms, 3 k-points, 9 steps) to 23 min (174 atoms, 14 k-points, 7 steps) on 16 vCPUs (Intel Xeon), summing to 40 min.", "r²SCAN relaxation in a fixed cell (232 atoms, 14 k-points, cell with vacuum, 11 steps): 31 min on 32 vCPUs (Intel Xeon).", "r²SCAN single point with band energies, 2 runs (174 atoms, 5 k-points, bands at 13 k-points, cell with vacuum): 4.2 to 5.4 min each on 16 vCPUs (Intel Xeon).", "r²SCAN single point with band energies (58 atoms, 16 k-points, bands at 1 k-point): 34 s on 4 vCPUs (Intel Xeon).", "r²SCAN single point with band energies (232 atoms, 20 k-points, bands at 12 k-points, cell with vacuum): 47 min on 32 vCPUs (Intel Xeon).", "HSE06 single point (58 atoms, 16 k-points): 74 s on 32 vCPUs (Intel Xeon).", "HSE06 single point, 2 runs (116 atoms, 3 k-points, cell with vacuum): 4.9 to 10 min each on 16 vCPUs (Intel Xeon).", "Together these used 171 vCPU-hours.", "These runs were for 6 cuts of its faces together."]}}